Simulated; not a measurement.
{"formula": "Ba2Sr3Ga2", "space_group": "C2/m", "property": "electric field gradients and quadrupole couplings", "method": {"name": "r²SCAN", "program": "dft", "known_error": "These runs use the DFT code's usual PAW data, as the ground state did."}, "notes": ["The gradients are for atoms at rest. Vzz is the tensor's principal value of largest size. A coupling is the size of eQVzz/h, for the isotope's tabulated quadrupole moment Q (Stone, IAEA, INDC(NDS)-0833, 2021). A site's number counts its element's sites in the structure's order.", "The gradients are those of the magnetic state, whose order, uneven filling of the orbitals or slight distortion can give a site a gradient or an asymmetry that the structure's symmetry forbids. Where it makes a site's atoms differ, the largest is given. An NQR line leaves out the hyperfine field of that order, which would split it."], "caution": "Some of these results are doubtful; see the notes after them.", "structure": {"cell": {"a": 14.972, "b": 4.295, "c": 10.389, "beta": 115.14}, "sites": [["Ba", "4i", 0.3359, 0, 0.1921], ["Sr", "2a", 0, 0, 0], ["Sr", "4i", 0.1248, 0, 0.4285], ["Ga", "4i", 0.3273, 0, 0.7772]], "relaxed_in": "r²SCAN", "starting_structure": "a calculated one from the Alexandria database"}, "values": {"sites": {"Ba": {"Vzz_1e21_V_per_m2": -8.31, "asymmetry": 0.17, "isotope": "137Ba", "quadrupole_coupling_size_MHz": 47.4, "highest_NQR_line_MHz": 23.8}, "Sr1": {"Vzz_1e21_V_per_m2": 8.01, "asymmetry": 0.71, "isotope": "87Sr", "quadrupole_coupling_size_MHz": 59.1, "highest_NQR_line_MHz": 9.43}, "Sr2": {"Vzz_1e21_V_per_m2": -2.84, "asymmetry": 0.07, "isotope": "87Sr", "quadrupole_coupling_size_MHz": 20.9, "highest_NQR_line_MHz": 3.48}, "Ga": {"Vzz_1e21_V_per_m2": 6.43, "asymmetry": 0.36, "Vzz_axis": "along b", "isotope": "69Ga", "quadrupole_coupling_size_MHz": 26.6, "highest_NQR_line_MHz": 13.6}}}, "ground_state": {"method": "r²SCAN", "program": "dft", "energy_above_hull_meV_per_atom": null, "magnetic_order": "ferromagnetic", "kind_of_order_is_decided_in_this_method": false}, "notes_on_the_results": {"notes": ["At Ba, Sr1 and Sr2, a coarser mesh of k-points may change the gradient by up to a quarter, or by 0.04 × 10²¹ V/m² where it is small.", "The remaining notes are on the crystal's structure and ground state.", "The magnetic order is undecided, since a rougher run with opposed spins, which are slight within the atomic spheres, ended near or below parallel spins and wasn't followed up. DFT often gives a metal weak moments that the real one lacks, so this one's may not be real.", "We don't give the energy above the hull, which is in doubt."]}, "run_times": {"this_property": ["r²SCAN single point with electric field gradients (7 atoms, 1,458 k-points, spin-polarised): 3.9 min on 16 vCPUs (Intel Xeon).", "r²SCAN single point with electric field gradients on a coarser k-mesh as a check (7 atoms, 735 k-points, spin-polarised): 59 s on 16 vCPUs (Intel Xeon).", "Together these used 78 vCPU-minutes."]}}